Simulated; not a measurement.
{"formula": "Y3Zn9Si2", "space_group": "Immm", "property": "electric field gradients and quadrupole couplings", "method": {"name": "r²SCAN", "program": "dft", "known_error": "In our tests on 74 crystals, 83 quadrupole couplings of various elements lay typically 10% from the measured ones, and within 25% four times in five, though small ones can be far off."}, "notes": ["The gradients are for atoms at rest. Vzz is the tensor's principal value of largest size. A coupling is the size of eQVzz/h, for the isotope's tabulated quadrupole moment Q (Stone, IAEA, INDC(NDS)-0833, 2021). A site's number counts its element's sites in the structure's order."], "caution": "Some of these results are doubtful; see the notes after them.", "values": {"sites": {"Y1": {"Vzz_1e21_V_per_m2": -6.09, "asymmetry": 0.21}, "Y2": {"Vzz_1e21_V_per_m2": 3.32, "asymmetry": 0.85}, "Zn1": {"Vzz_1e21_V_per_m2": -4.92, "asymmetry": 0.18, "Vzz_axis": "along c", "isotope": "67Zn", "quadrupole_coupling_size_MHz": 14.5, "highest_NQR_line_MHz": 4.33}, "Zn2": {"Vzz_1e21_V_per_m2": -4.67, "asymmetry": 0.55, "Vzz_axis": "at 60° to its shortest bond (to Zn)", "isotope": "67Zn", "quadrupole_coupling_size_MHz": 13.8, "highest_NQR_line_MHz": 3.92}, "Zn3": {"Vzz_1e21_V_per_m2": 1.42, "asymmetry": 0.56, "Vzz_axis": "at 81° to its shortest bond (to Si)", "isotope": "67Zn", "quadrupole_coupling_size_MHz": 4.19, "highest_NQR_line_MHz": 1.19}, "Si": {"Vzz_1e21_V_per_m2": 2.94, "asymmetry": 0.14}}}, "structure": {"cell": {"a": 4.181, "b": 9.58, "c": 12.117}, "sites": [["Y", "2a", 0, 0, 0], ["Y", "4i", 0, 0, 0.312], ["Zn", "2d", 0.5, 0, 0.5], ["Zn", "8l", 0, 0.2741, 0.1397], ["Zn", "8l", 0, 0.3707, 0.3381], ["Si", "4h", 0, 0.2147, 0.5]], "relaxed_in": "r²SCAN", "starting_structure": "a calculated one from the Alexandria database"}, "ground_state": {"method": "r²SCAN", "program": "dft", "energy_above_hull_meV_per_atom": 105, "magnetic_order": "none"}, "notes_on_the_results": {"notes": ["At Y1, Y2 and Si, a coarser mesh of k-points may change the gradient by up to a quarter, or by 0.04 × 10²¹ V/m² where it is small.", "Where the asymmetry is near 1, Vzz's sign and axis say little."]}, "run_times": {"this_property": ["r²SCAN single point with electric field gradients, 2 runs (14 atoms): 10 s (400 k-points) and 15 s (864 k-points) on 16 vCPUs (AMD EPYC)."]}}